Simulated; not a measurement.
{"formula": "Pt9AgSn2", "space_group": "P4/mmm", "property": "electric field gradients and quadrupole couplings", "method": {"name": "r²SCAN", "program": "our DFT code", "known_error": "In our tests on 74 crystals, 83 quadrupole couplings of various elements lay typically 10% from the measured ones, and within 25% four times in five, though small ones can be far off."}, "notes": ["The gradients are for atoms at rest. Vzz is the tensor's principal value of largest size. A site's number counts its element's sites in the structure's order. The gradients are calculated with harder PAW data than usual, which can change the gradients at elements other than Pt by about a tenth.", "Spin–orbit coupling is left out, which can move the gradients at and beside Pt and Sn. In our tests it moved some heavy elements' by next to nothing, and Bi's in Bi₂Se₃ by over half."], "caution": "Some of these results are doubtful; see the notes after them.", "structure": {"cell": {"a": 4.002, "c": 12.048}, "sites": [["Pt", "1a", 0, 0, 0], ["Pt", "2e", 0, 0.5, 0.5], ["Pt", "2g", 0, 0, 0.3346], ["Pt", "4i", 0, 0.5, 0.1656], ["Ag", "1c", 0.5, 0.5, 0], ["Sn", "2h", 0.5, 0.5, 0.3274]], "relaxed_in": "r²SCAN", "starting_structure": "a calculated one from the Alexandria database"}, "values": {"sites": {"Ag": {"Vzz_1e21_V_per_m2": 0.87, "asymmetry": 0.0}, "Sn": {"Vzz_1e21_V_per_m2": -0.84, "asymmetry": 0.0}}}, "ground_state": {"method": "r²SCAN", "program": "our DFT code", "energy_above_hull_meV_per_atom": 31, "magnetic_order": "none"}, "notes_on_the_results": {"notes": ["By Löwdin's projections, Pt2's d orbitals hold 9.04 electrons, and dxy + dx²−y² − (dxz + dyz)/2 − dz² is +0.04, with z along the axis of Vzz; Pt3's d orbitals hold 9.06 electrons, and dxy + dx²−y² − (dxz + dyz)/2 − dz² is +0.02, with z along the axis of Vzz; Pt4's d orbitals hold 9.04 electrons, and dxy + dx²−y² − (dxz + dyz)/2 − dz² is +0.07, with z along the axis of Vzz. These counts move charge from anions to cations, so they compare only between sites with like neighbours, and to about 0.03 electron. A positive imbalance makes Vzz more positive, but uneven p orbitals, which aren't counted, often outweigh it.", "The gradient at Pt1, Pt2, Pt3 and Pt4 is what is left of large parts that cancel. In our repeats of gradients over 0.3 × 10²¹ V/m² that passed our other checks, our DFT code's and VASP's sizes differed by over a quarter at 3 of 36 sites of Pd and 12 of 55 of Pt.", "At Ag and Sn, a coarser mesh of k-points may change the gradient by up to a quarter, or by 0.04 × 10²¹ V/m² where it is small."]}, "run_times": {"this_property": ["Our DFT code, r²SCAN single point with electric field gradients (12 atoms, 968 k-points, 800 eV cutoff): 46 s on 16 vCPUs (Intel Xeon).", "Our DFT code, r²SCAN single point with electric field gradients (12 atoms, 432 k-points, 800 eV cutoff): 69 s on 4 vCPUs (Intel Xeon).", "Our DFT code, r²SCAN single point (12 atoms, 432 k-points): 42 s on 4 vCPUs (Intel Xeon).", "Together these used 20 vCPU-minutes."]}}